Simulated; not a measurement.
{"formula": "NaBaMoN3", "space_group": "C2/c", "property": "effective masses", "method": {"name": "r²SCAN without spin–orbit coupling or phonons, as the bare bands' conductivity masses, averaged over each edge's carriers at 300 K", "program": "The DFT code and BoltzTraP2 26.3.1", "known_error": "In our tests against HSE06 with spin–orbit coupling, r²SCAN's mean masses were 8% off for the electrons of 12 semiconductors and 13% off for the holes of nine, which were mostly too light."}, "notes": ["A carrier's mass is the harmonic mean over directions.", "The distance to the next band is the least at one k-point, among the states within 0.1 eV of the edge.", "Coordinates of k are in the reciprocal axes of the conventional cell.", "The remaining notes are on the crystal's structure and ground state.", "The gap in r²SCAN is typically 20 to 30% too narrow, by our tests."], "values": {"electron_mass_mₑ": 1.9, "electron_masses_by_direction_mₑ": {"at 20° from a": 0.96, "at 20° from the normal to the ab plane": 2.1, "along b": 16}, "electron_density_of_states_mass_mₑ": 4.3, "effective_density_of_conduction_states_at_300_K_per_cm3": 2.3e+20, "conduction_bottom_at": "zone-boundary point k = (0, 1, 0)", "distance_to_the_next_conduction_band_eV": 0.43, "hole_mass_mₑ": 1.4, "hole_masses_by_direction_mₑ": {"at 4° from [101]": 0.87, "at 8° from [10−1]": 1.1, "along b": 11}, "hole_density_of_states_mass_mₑ": 2.0, "effective_density_of_valence_states_at_300_K_per_cm3": 6.9e+19, "valence_top_at": "Γ", "distance_to_the_next_valence_band_eV": 0.33}, "structure": {"cell": {"a": 5.961, "b": 11.19, "c": 5.602, "beta": 100.17}, "sites": [["Na", "4e", 0, 0.0705, 0.25], ["Ba", "4e", 0, 0.764, 0.25], ["Mo", "4e", 0, 0.451, 0.25], ["N", "4e", 0, 0.2881, 0.25], ["N", "8f", 0.2109, 0.4627, 0.9854]], "relaxed_in": "r²SCAN", "starting_structure": "a calculated one from the Alexandria database"}, "ground_state": {"method": "r²SCAN", "program": "dft", "energy_above_hull_meV_per_atom": 1, "magnetic_order": "none"}, "run_times": {"this_property": ["r²SCAN single point with band energies, 5 runs (12 atoms, 45 k-points): from 8 s (bands at 94 k-points) to 16 s (bands at 266 k-points) on 16 vCPUs (Intel Xeon), summing to 64 s.", "r²SCAN single point with band energies (12 atoms, 45 k-points, bands at 1 k-point): 9 s on 4 vCPUs (Intel Xeon).", "BoltzTraP2, band interpolation and Boltzmann transport (12 atoms, 5 bands, 618 irreducible k-points): 6 s on 4 vCPUs (AMD EPYC).", "Together these used 18 vCPU-minutes."]}}